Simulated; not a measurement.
{"formula": "SiO2", "space_group": "P3_221", "property": "a dopant's or impurity's charge states, levels and formation energy", "of": {"defect": "N on O's site"}, "series": ["Guests on O's site in SiO2 (P3_221)", "N on O's site in different crystals"], "results": {"r²SCAN": {"method": {"name": "r²SCAN supercell at one k-point, searched from several starting structures in PBEsol, corrected for its size, and set against HSE06's band edges, with the energies of the states that are stable or nearly so from a larger supercell of 162 atoms", "program": "VASP 6.6.1 for the supercells and the alignment of the band edges, and our DFT code for the host's permittivities, gap in HSE06 and competing phases, with our own scripts for the search, the relaxations and the size correction", "known_error": "As it's run here, 23 levels of single acceptors were 0.20 eV from measured ones on average, or 48% of their mean depth, and mostly too deep. It gave no value for 1 more, which may be the harder ones. The tests of the method as it's run here weren't blind: the calculation, and our rules for which values count, were refined after results on those cases had been seen, though nothing was fitted to them. With earlier builds and no larger supercell, a blind test missed our pass mark on 15 acceptors, whose depths were 0.20 eV from measured ones on average (75% of the mean depth), and mostly too large. Formation energies were checked only for 8 interstitial 3d metals in Si, and were 0.43 eV (16%) from measured ones on average, and mostly too low.", "formation_energies": "They are VASP's, all raised by 0.02 eV, which is our DFT code's difference from it on single points at a charge of −1, each with its own elements. That is because VASP's PAW files here are lighter."}, "values": {"host_band_gap_in_HSE06_eV": 7.79, "stable_charges": [1, 0, -1], "transition_levels": [{"charges": "+1/0", "above_valence_band_eV": 1.4, "below_conduction_band_eV": 6.4}, {"charges": "0/-1", "above_valence_band_eV": 3.8, "below_conduction_band_eV": 3.99}], "formation_energy_with_fermi_level_at_valence_band_top_eV": {"+1": 1.21, "0": 2.61, "-1": 6.42}, "formation_energy_with_fermi_level_in_mid_gap_eV": 2.52, "growth_for_these_energies": {"favours_the_defect": "most", "chemical_potentials_from_elements_at_0_K_eV": {"N": -1.03, "O": -3.69}, "in_equilibrium_with": ["N₂ gas at 1000 K and 1 bar", "solid Si₂ON₂ from the Materials Project"]}, "unpaired_electrons": {"+1": 2, "0": 1, "-1": 0}, "capture_of_a_carrier": {"charge_before": 0, "captures": "electron", "zero_phonon_line_eV": 3.99, "relaxation_energy_eV": 1.24, "mean_phonon_energy_meV": 102, "huang_rhys_factor": 12.2, "classical_barrier_to_nonradiative_capture_eV": 1.52, "emission_peak_if_radiative_eV": 2.75, "emission_width_at_300_K_eV": 0.85}}, "bader_charges": {"method": "Bader's partition of r²SCAN's density in our DFT code, on VASP's structures and spins, in units of e. They are usually much smaller than formal charges.", "by_the_cell's_charge": {"+1": {"guest": -1.03, "atom_that_it_replaces": -1.68, "nearest_neighbours": [{"element": "Si", "count": 2, "mean_charge": 3.34, "in_the_perfect_crystal": 3.37}]}, "0": {"guest": -1.66, "atom_that_it_replaces": -1.68, "nearest_neighbours": [{"element": "Si", "count": 2, "mean_charge": 3.33, "in_the_perfect_crystal": 3.37}]}, "−1": {"guest": -2.35, "atom_that_it_replaces": -1.68, "nearest_neighbours": [{"element": "Si", "count": 2, "mean_charge": 3.31, "in_the_perfect_crystal": 3.37}]}}}, "second_code": {"method": "Our DFT code repeated the stable states in r²SCAN as single points on VASP's structures and spins, with its own PAW files and its own energies of the elements. It then searched each for a lower electronic state, with the spin free and the atoms held. The structures, the band edges, any change in a larger supercell and any hydrogen-like estimate are taken from the first calculation, so those aren't checked.", "levels_above_valence_band": {"(+1/0)": {"VASP_eV": 1.4, "dft_eV": 1.42, "difference_as_percent_of_the_gap": 0.3}, "(0/−1)": {"VASP_eV": 3.8, "dft_eV": 3.77, "difference_as_percent_of_the_gap": -0.4}}, "formation_energy_from_the_elements_in_mid_gap": {"VASP_eV": 5.15, "dft_eV": 5.17, "difference_as_percent": 0.4}, "search_by_charge": {"+1": "It found no state more than 0.05 eV lower.", "0": "It found no state more than 0.05 eV lower.", "−1": "It found no state more than 0.05 eV lower."}}, "g0w0": {"method": "Our DFT code ran G₀W₀ from r²SCAN, without spin–orbit coupling, on the host's own cell, with a k-mesh of 3×3×3, and on the defect's closed shells, with the supercell's 72 sites and one k-point. A closed shell's quasiparticle gives the level with the atoms held, and our own code corrects that for the cell's size, taking its charge as a point. VASP's energy of the relaxation that follows is added where an electron leaves, and subtracted where one arrives. A level that takes several electrons at once is the mean of its steps. These levels weren't converged in the cell's size or checked against measurements, and a d or f level can depend strongly on the functional from which G₀W₀ starts.", "host's_gap_eV": 9.7, "levels": {"(0/−1)": {"r²SCAN's_level_as_percent_of_HSE06's_gap": 49, "G₀W₀'s_level_above_its_valence_band_eV": 4.91, "as_percent_of_its_gap": 51, "steps": [{"from_charge": -1, "to_charge": 0, "G₀W₀'s_level_with_the_atoms_held_eV": 3.66, "r²SCAN's_relaxation_energy_eV": 1.25}]}}}}, "HSE06": {"method": {"name": "HSE06 supercell at one k-point, with the atoms relaxed from where r²SCAN left them after a search in PBEsol, and corrected for its size, with r²SCAN's changes of energy in a larger supercell of 162 atoms", "program": "Our DFT code, after the semilocal runs in VASP 6.6.1, with our own scripts for the search, the relaxations and the size correction", "known_error": "As it's run here, 22 levels of single acceptors were 0.12 eV from measured ones on average, or 29% of their mean depth. It gave no value for 2 more, which may be the harder ones. The tests of the method as it's run here weren't blind: the calculation, and our rules for which values count, were refined after results on those cases had been seen, though nothing was fitted to them."}, "values": {"host_band_gap_eV": 7.82, "stable_charges": [1, 0, -1], "transition_levels": [{"charges": "+1/0", "above_valence_band_eV": 1.33, "below_conduction_band_eV": 6.49}, {"charges": "0/-1", "above_valence_band_eV": 3.73, "below_conduction_band_eV": 4.09}]}}, "DD-RSH-CAM": {"method": {"name": "DD-RSH-CAM supercell at one k-point, with the atoms relaxed from where r²SCAN left them after a search in PBEsol, and corrected for its size, with r²SCAN's changes of energy in a larger supercell of 162 atoms", "program": "Our DFT code, after the semilocal runs in VASP 6.6.1, with our own scripts for the search, the relaxations and the size correction", "known_error": "As it's run here, 20 levels of single acceptors were 0.53 eV from measured ones on average, or 122% of their mean depth, and mostly too deep. We count that as a miss. It gave no value for 4 more, which may be the harder ones. The tests of the method as it's run here weren't blind: the calculation, and our rules for which values count, were refined after results on those cases had been seen, though nothing was fitted to them."}, "values": {"host_band_gap_eV": 10.96, "stable_charges": [1, 0, -1], "transition_levels": [{"charges": "+1/0", "above_valence_band_eV": 3.52, "below_conduction_band_eV": 7.44}, {"charges": "0/-1", "above_valence_band_eV": 6.04, "below_conduction_band_eV": 4.92}], "capture_of_a_carrier": {"charge_before": -1, "captures": "hole", "zero_phonon_line_eV": 6.04, "relaxation_energy_eV": 1.39, "mean_phonon_energy_meV": 114, "huang_rhys_factor": 12.1, "classical_barrier_to_nonradiative_capture_eV": 3.9, "emission_peak_if_radiative_eV": 4.65, "emission_width_at_300_K_eV": 0.95}}}}, "formation_energy_from_the_elements_in_mid_gap": {"about": "The guest comes from its element at 0 K, and any atom that it replaces returns to its own, so no compound limits their chemical potentials. The Fermi level is in the middle of HSE06's gap, and each method has its own lowest charge there. The elements have r²SCAN's structures and magnetic orders in each method, but for weak moments and moves worth under 0.05 eV, and any change that r²SCAN found in a larger supercell is added in each. Unless it's noted otherwise, the r²SCAN and rev-vdW-DF2 values are VASP's, shifted by our DFT code's difference from it on single points in r²SCAN. The HSE06 value comes from the same code and supercells as its levels, with no dispersion forces. The rev-vdW-DF2 value comes from single points in VASP on r²SCAN's structures and spins, at each charge within 0.5 eV of the lowest in r²SCAN. HSE06's and rev-vdW-DF2's formation energies haven't been checked against measurements.", "r²SCAN": {"program": "VASP, shifted towards our DFT code", "charge": -1, "energy_eV": 5.17}, "HSE06": {"program": "our DFT code", "charge": -1, "energy_eV": 5.21, "by_charge_with_fermi_level_at_valence_band_top_eV": {"+1": 4.06, "0": 5.39, "−1": 9.12}}, "rev-vdW-DF2": {"program": "VASP, shifted towards our DFT code", "charge": -1, "energy_eV": 4.98}, "agreement": {"on_the_sign": "they agree", "spread_eV": 0.23, "spread_as_percent_of_the_mean_size": 4}}, "explaining_quantities": {"about": "These are for the first supercell, and the charges that came out stable, except those whose energy is only an estimate. Each functional relaxes from the last one's structure, and stops once it's predicted to gain under 8 meV more (16 in r²SCAN, after its first step), so distances may be a few hundredths of an Å off its own minimum, or still the last one's. One k-point can split bonds that should be equal, by as much as 6% for a soft centre in a narrow gap, and so a splitting of that size doesn't show a real distortion. A guest's move off its site may be false too. Orbitals are Kohn–Sham ones at the supercell's one k-point, which misses the band edges, and count from that functional's own valence-band top with no correction for the cell's charge, so they aren't transition levels. The nearest atoms needn't all be bonded.", "host_band_edges_on_r²SCAN's_structure_with_the_mean_potentials_aligned": {"r²SCAN": {"valence_band_top_eV": 0.0, "conduction_band_bottom_eV": 6.6}, "HSE06": {"valence_band_top_eV": -0.89, "conduction_band_bottom_eV": 6.9}}, "host_static_permittivity_in_r²SCAN_principal_values": [4.4, 4.4, 4.6], "r²SCAN": {"moments_and_shares": "within VASP's atomic spheres", "nearest_atoms_of_the_replaced_atom_Å": {"Si": [1.61, 1.62]}, "by_charge": {"+1": {"nearest_atoms_Å": {"Si": [1.78, 1.78]}, "guest_off_its_site_Å": 0.16, "largest_move_of_a_host_atom_Å": 0.21, "the_cell's_moment_μB": 2, "moment_on_the_guest_μB": 1.16, "highest_filled_orbital": {"eV": -0.09, "percent_on_the_guest": 0}, "lowest_empty_orbital": {"eV": 1.26, "percent_on_the_guest": 72}}, "0": {"no_atom_moved_in_this_functional": true, "nearest_atoms_Å": {"Si": [1.7, 1.7]}, "guest_off_its_site_Å": 0.14, "largest_move_of_a_host_atom_Å": 0.12, "the_cell's_moment_μB": 1, "moment_on_the_guest_μB": 0.57, "highest_filled_orbital": {"eV": 0.83, "percent_on_the_guest": 65}, "lowest_empty_orbital": {"eV": 2.71, "percent_on_the_guest": 76}}, "-1": {"no_atom_moved_in_this_functional": true, "nearest_atoms_Å": {"Si": [1.62, 1.62]}, "guest_off_its_site_Å": 0.22, "largest_move_of_a_host_atom_Å": 0.18, "the_cell's_moment_μB": 0, "highest_filled_orbital": {"eV": 2.55, "percent_on_the_guest": 75}, "lowest_empty_orbital": {"eV": 7.21, "percent_on_the_guest": 1}}}}, "HSE06": {"moments_and_shares": "Hirshfeld's and Voronoi's, in our DFT code", "nearest_atoms_of_the_replaced_atom_Å": {"Si": [1.61, 1.61]}, "by_charge": {"+1": {"nearest_atoms_Å": {"Si": [1.8, 1.8]}, "guest_off_its_site_Å": 0.16, "largest_move_of_a_host_atom_Å": 0.24, "the_cell's_moment_μB": 2, "moment_on_the_guest_μB": 1.58, "highest_filled_orbital": {"eV": -0.11, "percent_on_the_guest": 0}, "lowest_empty_orbital": {"eV": 2.7, "percent_on_the_guest": 77}}, "0": {"nearest_atoms_Å": {"Si": [1.71, 1.71]}, "guest_off_its_site_Å": 0.12, "largest_move_of_a_host_atom_Å": 0.11, "the_cell's_moment_μB": 1, "moment_on_the_guest_μB": 0.76, "highest_filled_orbital": {"eV": 1.09, "percent_on_the_guest": 70}, "lowest_empty_orbital": {"eV": 4.21, "percent_on_the_guest": 75}}, "-1": {"nearest_atoms_Å": {"Si": [1.61, 1.61]}, "guest_off_its_site_Å": 0.21, "largest_move_of_a_host_atom_Å": 0.18, "the_cell's_moment_μB": 0, "highest_filled_orbital": {"eV": 2.82, "percent_on_the_guest": 73}, "lowest_empty_orbital": {"eV": 8.43, "percent_on_the_guest": 1}}}}, "DD-RSH-CAM": {"moments_and_shares": "Hirshfeld's and Voronoi's, in our DFT code", "nearest_atoms_of_the_replaced_atom_Å": {"Si": [1.59, 1.59]}, "by_charge": {"+1": {"nearest_atoms_Å": {"Si": [1.81, 1.82]}, "guest_off_its_site_Å": 0.13, "largest_move_of_a_host_atom_Å": 0.25, "the_cell's_moment_μB": 2, "moment_on_the_guest_μB": 1.67, "highest_filled_orbital": {"eV": -0.1, "percent_on_the_guest": 0}, "lowest_empty_orbital": {"eV": 6.66, "percent_on_the_guest": 78}}, "0": {"nearest_atoms_Å": {"Si": [1.69, 1.69]}, "guest_off_its_site_Å": 0.14, "largest_move_of_a_host_atom_Å": 0.12, "the_cell's_moment_μB": 1, "moment_on_the_guest_μB": 0.79, "highest_filled_orbital": {"eV": 1.41, "percent_on_the_guest": 72}, "lowest_empty_orbital": {"eV": 7.99, "percent_on_the_guest": 73}}, "-1": {"nearest_atoms_Å": {"Si": [1.6, 1.6]}, "guest_off_its_site_Å": 0.21, "largest_move_of_a_host_atom_Å": 0.2, "the_cell's_moment_μB": 0, "highest_filled_orbital": {"eV": 3.37, "percent_on_the_guest": 74}, "lowest_empty_orbital": {"eV": 11.58, "percent_on_the_guest": 1}}}}}, "structure": {"host": {"relaxed_in": "r²SCAN", "relaxed_by": "our DFT code", "cell": {"a": 4.92, "c": 5.416}, "sites": [["Si", "3a", 0.4689, 0, "2/3"], ["O", "6c", 0.1439, 0.7308, 0.5489]], "starting_structure": "a measured one from the Crystallography Open Database"}, "defect_in_r²SCAN": {"supercell_vectors_Å": [[-4.92, -8.521, 0.0], [-9.839, 0.0, 0.0], [0.0, 0.0, -10.832]], "the_16_nearest_atoms_from_the_guest_by_charge_Å": {"+1": [["Si", 0.94, 1.27, 0.83], ["Si", -0.2, -1.29, -1.21], ["O", 1.81, 1.75, -0.42], ["O", 1.29, -1.43, -1.75], ["O", -1.21, -0.66, -2.27], ["O", 1.76, 0.49, 1.94], ["O", -0.7, -2.56, -0.4], ["O", -0.08, 2.34, 1.4], ["O", 2.32, -1.98, 1.36], ["O", -1.15, -0.65, 3.14], ["O", -2.57, -1.97, 1.36], ["O", -1.16, 2.86, -1.69], ["Si", 2.3, -0.91, 2.57], ["O", -3.15, 1.72, -0.43], ["Si", -1.67, -3.16, 0.77], ["O", -3.15, 0.52, 1.91]], "0": [["Si", 1.05, 1.19, 0.6], ["Si", 0.06, -1.16, -1.23], ["O", -0.94, -0.64, -2.4], ["O", -0.43, -2.56, -0.58], ["O", 1.96, 0.53, 1.77], ["O", 0.19, 2.4, 1.22], ["O", 2.01, 1.77, -0.58], ["O", 1.51, -1.41, -1.9], ["O", -0.92, -0.62, 3.02], ["O", -2.33, -1.96, 1.21], ["O", 2.56, -1.95, 1.21], ["O", -2.92, 0.55, 1.76], ["O", -2.92, 1.77, -0.58], ["Si", -2.38, -0.84, 2.37], ["Si", -1.4, -3.12, 0.59], ["O", -0.92, 2.91, -1.84]], "-1": [["Si", 0.99, 1.18, 0.49], ["Si", 0.05, -1.03, -1.25], ["O", -0.51, -2.52, -0.8], ["O", 0.19, 2.48, 1.1], ["O", 2.02, 0.73, 1.71], ["O", -0.89, -0.6, -2.55], ["O", 1.99, 1.81, -0.67], ["O", 1.51, -1.32, -1.96], ["O", -0.94, -0.52, 2.98], ["O", -2.31, -1.89, 1.11], ["Si", -2.36, -0.76, 2.26], ["Si", -1.38, -3.03, 0.45], ["O", 2.61, -1.81, 1.12], ["O", -2.91, 0.63, 1.66], ["Si", 2.51, -0.68, 2.29], ["O", -2.92, 1.89, -0.68]]}}}, "notes": {"on all the methods": ["Charges from +1 to −1 were calculated, in a supercell of 72 atoms whose images lie 9.8 Å apart. There, at one mean-value k-point, away from Γ, VASP relaxed 36 defect structures with PBEsol, and then, with r²SCAN, the best at each charge that the defect held. A relaxation stops, often at its first step in the second functional, once it is predicted to gain under 4 meV more in the first or 8 meV in the second (16 after its first step), and that gain is counted. One that runs out of steps may have up to 50 meV left. The size correction (after Kumagai and Oba) uses a static permittivity of 4.4 to 4.6 by axis. Of the structures in PBEsol, 20 began from random distortions, at charges of +1, 0 and −1. Where PBEsol left other forms near the best there, the lowest few were relaxed in r²SCAN too. That stage found no clearly lower state that is counted.", "Only the nearest neighbours are listed, so longer bonds may be left out.", "Every value leaves out spin–orbit coupling, which in r²SCAN hardly changes the host's gap.", "The host was relaxed with its symmetry kept. On a coarser k-mesh that both codes took, VASP's gap with the supercell's PAW files differs from our DFT code's in HSE06 by −0.005 eV (−0.1%), and in DD-RSH-CAM by −0.001 eV (+0.0%).", "DD-RSH-CAM's share of exact exchange comes from the electronic permittivity in r²SCAN, and wasn't made self-consistent. Fitted to the screening in the random-phase approximation on r²SCAN's bands, its inverse range is 1.42 Å⁻¹.", "The search can still miss a lower structure. In 91 settled defects of a random sample, twelve further random starting structures at each charge that they held lowered the least energy at some Fermi level by over 0.1 eV in 11, in r²SCAN's first supercell. The median of those falls was 0.4 eV (17% of the gap), and the largest 1.9 eV. Counting unstable charges too, 27 of 424 states fell by over 0.1 eV. This record's values include no such further random structures.", "To scale any error here, 0.1 eV is 1.3% of this crystal's gap in HSE06. The tests and other runs of ours that the methods' notes cite mostly used earlier builds of the programs."], "on r²SCAN": ["Aligned by the mean electrostatic potential, HSE06's valence-band top lies 0.89 eV below r²SCAN's, and its conduction-band bottom 0.30 eV above r²SCAN's, whose gap is 6.60 eV with the supercell's settings. Unless it is said below, a deep level stays put while those edges move, so its depth changes by that edge's shift.", "With r²SCAN, VASP also relaxed the states that are stable or nearly so in a larger supercell, of 162 atoms whose images lie 13.8 Å apart, and corrected them likewise. That changed their energies by +0.02 eV at +1, −0.01 eV at 0 and −0.01 eV at −1. The results include those changes, while the structures and the relaxation that follows a capture are the first cell's. Any other charge takes the change of the nearest one that was repeated. Counting from the valence-band top, the first cell alone gave (+1/0) at 1.42 eV; (0/−1) at 3.80 eV.", "At a charge of −1, it has 2 Si at 1.62 Å, where O had 2 Si at 1.61 Å. At a charge of 0, with one unpaired electron and 80% of the atoms' spin on one N, it has 2 Si at 1.70 Å, where O had 2 Si at 1.61 Å. At a charge of +1, with two unpaired electrons and 76% of the atoms' spin on one N, it has 2 Si at 1.78 Å, where O had 2 Si at 1.61 Å.", "At a charge of 0 the defect can capture an electron from the conduction-band bottom, which frees 3.99 eV. The atoms then move, by 1.9 amu^½ Å in mass-weighted distance, and give 1.24 eV to phonons, so the emission peaks at 2.75 eV. Of that relaxation, 0.41 eV is the correction for the cell's size, mostly for the ions' polarisation beyond it. The motion and its forces are only those within the cell. By the forces that set off that motion, the phonons' mean energy is 102 meV, and so the Huang–Rhys factor is 12. That makes the band 0.84 eV wide at half its height in the cold, and 0.85 eV at 300 K. The two states' parabolas cross 1.5 eV up, which is the classical barrier to capture without light. Any error in HSE06's gap passes into these energies. Stiff modes rule the phonons' mean energy, so the Huang–Rhys factor is a lower bound. In our tests of an earlier version of this method in GaN, emission peaks were 0.15 to 0.9 eV too low, or 4 to 26% of its gap.", "N₂ and O₂ are taken as no richer than at 1000 K and 1 bar, and all else is at 0 K. With the Fermi level less than 1.38 eV below the conduction-band bottom its energy is below zero, so it would form until it had pushed the Fermi level back.", "HSE06 often makes so wide a gap too narrow, by a few tenths of an eV or, in the widest, by over 2 eV, so levels may lie further from one edge or both than is given, and one just inside the true gap may be missed. The edges' error also passes into the formation energies of charged states, and of those with a shallow or localised carrier.", "The chemical potentials rest on energies at 0 K in r²SCAN, by our DFT code, of the elements, the host and any competing phases, each relaxed within its symmetry and searched for lower magnetic states in small cells. Those phases were picked from lists of known and predicted crystals by earlier calculations and learned potentials' estimates, so one may have been missed. Unmeasured cells that seem to be only the host with a little of the guest weren't counted."], "on HSE06": ["Our DFT code then relaxed the perfect cell and three of the defect's structures in HSE06, on the same lattice. The perfect cell's atoms moved by up to 0.02 Å, which gained 0.04 eV, and the defect's structures were given the same moves beforehand. The valence-band top and the gap of 7.82 eV are HSE06's by our DFT code for the crystal's own cell, whose atoms were relaxed likewise, but on a k-mesh and with its symmetry kept. That widened the gap by 0.03 eV.", "At each structure's end our DFT code searched for a lower electronic state, with the net spin free. The atoms were held in that search, so it can miss a state that is lower only once they have moved. For the states that count it found none more than 0.03 eV lower.", "With r²SCAN, VASP also relaxed the states that are stable or nearly so in a larger supercell, of 162 atoms whose images lie 13.8 Å apart, and corrected them likewise. That changed their energies by +0.02 eV at +1, −0.01 eV at 0 and −0.01 eV at −1. HSE06 wasn't run in that cell, and its energies at those charges are given the same changes. Any other charge takes the change of the nearest one that was repeated.", "Counting from the valence-band top, the study from r²SCAN's energies, in HSE06's gap of 7.79 eV on r²SCAN's structure, has (+1/0) at 1.40 eV; (0/−1) at 3.80 eV.", "At a charge of −1, it has 2 Si at 1.61 Å, where O had 2 Si at 1.61 Å. At a charge of 0, with one unpaired electron and 76% of the atoms' spin on one N, it has 2 Si at 1.71 Å, where O had 2 Si at 1.61 Å. At a charge of +1, with two unpaired electrons and 79% of the atoms' spin on one N, it has 2 Si at 1.80 Å, where O had 2 Si at 1.61 Å.", "The defect's own relaxation in HSE06 gained 0.02 eV at +1, 0.01 eV at 0 and 0.00 eV at −1.", "Of that relaxation, 0.41 eV is the correction for the cell's size, mostly for the ions' polarisation beyond it. The motion and its forces are only those within the cell. That makes the band 0.89 eV wide at half its height in the cold, and 0.91 eV at 300 K. The two states' parabolas cross 1.2 eV up, which is the classical barrier to capture without light. Any error in HSE06's gap passes into these energies. Stiff modes rule the phonons' mean energy, so the Huang–Rhys factor is a lower bound. This hybrid's light, as it's calculated here, wasn't checked against measurement.", "HSE06 often makes so wide a gap too narrow, by a few tenths of an eV or, in the widest, by over 2 eV, so levels may lie further from one edge or both than is given, and one just inside the true gap may be missed."], "on DD-RSH-CAM": ["Our DFT code then relaxed the perfect cell and three of the defect's structures in DD-RSH-CAM, on the same lattice. The perfect cell's atoms moved by up to 0.10 Å, which gained 1.10 eV, and the defect's structures were given the same moves beforehand. The valence-band top and the gap of 10.96 eV are DD-RSH-CAM's by our DFT code for the crystal's own cell, whose atoms were relaxed likewise, but on a k-mesh and with its symmetry kept. That widened the gap by 0.13 eV. DD-RSH-CAM's share of exact exchange falls from 100% at short range to 42% at long range, which is the inverse of the crystal's electronic permittivity, and is half way between at 0.3 Å.", "At each structure's end our DFT code searched for a lower electronic state, with the net spin free. The atoms were held in that search, so it can miss a state that is lower only once they have moved. For the states that count it found none more than 0.03 eV lower.", "With r²SCAN, VASP also relaxed the states that are stable or nearly so in a larger supercell, of 162 atoms whose images lie 13.8 Å apart, and corrected them likewise. That changed their energies by +0.02 eV at +1, −0.01 eV at 0 and −0.01 eV at −1. DD-RSH-CAM wasn't run in that cell, and its energies at those charges are given the same changes. Any other charge takes the change of the nearest one that was repeated.", "As the Fermi level rises through the gap, the defect's charge goes from +1 to 0, then −1. (+1/0) lies 3.52 eV above the valence-band top and 7.44 eV below the conduction-band bottom. (0/−1) lies 6.04 eV above the valence-band top and 4.92 eV below the conduction-band bottom.", "Counting from the valence-band top, the study from r²SCAN's energies, in HSE06's gap of 7.8 eV, has (+1/0) at 1.40 eV; (0/−1) at 3.80 eV. That puts (+1/0) 6.39 eV and (0/−1) 3.99 eV below HSE06's conduction-band bottom.", "At a charge of −1, it has 2 Si at 1.60 Å, where O had 2 Si at 1.59 Å. At a charge of 0, with one unpaired electron and 79% of the atoms' spin on one N, it has 2 Si at 1.69 Å, where O had 2 Si at 1.59 Å. At a charge of +1, with two unpaired electrons and 84% of the atoms' spin on one N, it has 2 Si at 1.81 Å, where O had 2 Si at 1.59 Å.", "The defect's own relaxation in DD-RSH-CAM gained 0.06 eV at +1, 0.03 eV at 0 and 0.03 eV at −1.", "At a charge of −1 the defect can capture a hole from the valence-band top, which frees 6.04 eV. The atoms then move, by 1.8 amu^½ Å in mass-weighted distance, and give 1.39 eV to phonons, so the emission peaks at 4.65 eV. Of that relaxation, 0.40 eV is the correction for the cell's size, mostly for the ions' polarisation beyond it. The motion and its forces are only those within the cell. By the forces that set off that motion, the phonons' mean energy is 114 meV, and so the Huang–Rhys factor is 12. That makes the band 0.94 eV wide at half its height in the cold, and 0.95 eV at 300 K. The two states' parabolas cross 3.9 eV up, which is the classical barrier to capture without light. Any error in DD-RSH-CAM's gap passes into these energies. Stiff modes rule the phonons' mean energy, so the Huang–Rhys factor is a lower bound. This hybrid's light, as it's calculated here, wasn't checked against measurement.", "In our tests on oxides of Zn, Cd or main-group metals, DD-RSH-CAM's gap was usually wider than the measured one, in nine of them by 0.7 eV on average. So this gap may be too wide, and levels may lie nearer one edge or both than is given."]}, "run_times": ["HSE06 single point, with a search for lower states, in our DFT code (72 atoms): 15 s on one H200.", "HSE06 relaxation, with a search for lower states, in our DFT code, 3 runs (72 atoms): 12 to 17 s each on one H200.", "HSE06 band edges of the host in our DFT code (9 atoms): 10 s on 16 vCPUs (AMD EPYC).", "HSE06 relaxation of the host's own cell in our DFT code (9 atoms): 19 s on 8 vCPUs (AMD EPYC).", "HSE06 band edges of the host in our DFT code (9 atoms): 29 s on 8 vCPUs (Intel Xeon).", "HSE06 relaxation, with a search for lower states, in our DFT code (72 atoms): 28 s on one H100.", "DD-RSH-CAM single point, with a search for lower states, in our DFT code, 2 runs (72 atoms): 16 to 32 s each on one H200.", "DD-RSH-CAM relaxation, with a search for lower states, in our DFT code, 3 runs (72 atoms): 19 to 40 s each on one H200.", "DD-RSH-CAM band edges of the host in our DFT code (9 atoms): 22 s on 16 vCPUs (AMD EPYC).", "DD-RSH-CAM relaxation of the host's own cell in our DFT code (9 atoms): 56 s on 8 vCPUs (AMD EPYC).", "DD-RSH-CAM band edges of the host in our DFT code (9 atoms): 30 s on 8 vCPUs (AMD EPYC).", "DD-RSH-CAM relaxation, with a search for lower states, in our DFT code (72 atoms): 33 s on one H100.", "HSE06 single point, with a search for lower states, in our DFT code (72 atoms): 16 s on one H100.", "HSE06 single point of a reference in our DFT code, 2 runs (2 atoms): 6 to 10 s each on 8 vCPUs (AMD EPYC).", "r²SCAN single point, with a search for lower states, in our DFT code, 4 runs (72 atoms): 25 to 83 s each on 8 vCPUs (AMD EPYC, Intel Xeon).", "r²SCAN single point of a reference in our DFT code, 2 runs (2 atoms): 3 to 9 s each on 8 vCPUs (AMD EPYC).", "G₀W₀ of the host in our DFT code (9 atoms): 6 s on 16 vCPUs (AMD EPYC).", "G₀W₀ of a doped supercell in our DFT code (72 atoms): 43 s on 16 vCPUs (AMD EPYC)."]}